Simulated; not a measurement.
{"formula": "Cs2B6H6", "space_group": "Fm-3m", "property": "band gap", "method": {"name": "HSE06, without phonons or spin–orbit coupling, but for the values that name the coupling", "program": "dft"}, "values": {"band_gap_eV": 5.2, "gap_type": "indirect", "valence_top_at": "Γ", "conduction_bottom_at": "X", "least_direct_gap_eV": 5.34, "least_direct_gap_at": "X", "band_gap_with_spin_orbit_eV": 5.17}, "structure": {"cell": {"a": 9.575}, "sites": [["Cs", "8c", 0.25, 0.25, 0.25], ["B", "24e", 0.1273, 0, 0], ["H", "24e", 0.2531, 0, 0]], "relaxed_in": "r²SCAN", "starting_structure": "a measured one from the Crystallography Open Database"}, "ground_state": {"method": "r²SCAN", "program": "dft", "energy_above_hull_meV_per_atom": 28, "band_gap_eV": 4.57, "magnetic_order": "none"}, "notes_on_the_results": {"notes": ["The gap with spin–orbit coupling is HSE06's, less the 0.03 eV that the coupling takes from the gap in r²SCAN on this structure."], "on_the_method": {"known_error": "In our tests on crystals other than halides to which it gave 4 to 6 eV, HSE06 missed 14 measured band gaps by 0.4 eV on average, nearly always too narrow, and 28 edges of absorption by as much, either way."}}, "run_times": {"this_property": ["HSE06 single point with band energies (14 atoms, 3×3×3 k-mesh, bands at 3 k-points): 8 s on 16 vCPUs (AMD EPYC).", "r²SCAN+SOC single point with band energies (14 atoms, 4×4×4 k-mesh, with a search for the band edges over many further k-points): 6 s on 16 vCPUs (AMD EPYC).", "Together these used 3.7 vCPU-minutes.", "Of these, the runs added for a study of the band edges with spin–orbit coupling (methods run: r²SCAN+SOC) used 96 vCPU-seconds.", "A calculation may also rest on runs that weren't added for it."]}}